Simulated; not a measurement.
{"reaction": "ReI4 → ReI3 + I", "what": "Loss of I from rhenium tetraiodide as a radical, in the gas", "about": "Each species is calculated as one uncharged molecule in vacuum, in its lowest form found, whatever its form in a real solid, liquid or vapour. Molecules are chosen to fill series, and some have never been made.", "series": ["Loss of I from MI4 as a radical, in the gas", "Loss of X from ReX4 as a radical, in the gas", "Loss of I from ReIₙ as a radical, in the gas"], "method": {"program": "The DFT code, in Gaussian basis sets, with all electrons and scalar relativity (X2C).", "structures": "Shapes, conformers and spins were searched with the learned potential OrbMol-v2. The lowest few of each spin were then relaxed in PBE0-D3(BJ), which also gave the harmonic vibrations. That used x2c-TZVPPall on C and H, and the energies' basis on other atoms.", "energies": "Single points on those structures, each with a search for lower electronic states, in x2c-TZVPPall (quadruple zeta from K on) with added diffuse functions, and with no counterpoise correction. Open shells are unrestricted, and so is a singlet where that lowers it. Each species has the spin that is lowest in ωB97M-V, which is the main method. ωB97M(2) is a double hybrid. Its second-order term can fail badly for a partly filled d shell, above all in the first row.", "CCSD(T)": "On restricted Hartree–Fock orbitals, in x2c-TZVPPall, plus MP2's change on going to x2c-QZVPPall with added diffuse functions. Hf to Hg instead have cc-pwCVTZ-PP and cc-pwCVQZ-PP, with core potentials. The valence is correlated, with any shells just under it, and the rest is frozen. It isn't extrapolated to a complete basis.", "thermal_terms": "An ideal gas at 1 bar, of rigid rotors with PBE0-D3(BJ)'s unscaled harmonic vibrations. The entropy of modes under about 100 cm⁻¹ is damped by Grimme's formula. Only one conformer counts, so entropies and free energies of floppy molecules are rough. All the methods share these terms, and the spin–orbit shift.", "charges_and_bond_orders": "Intrinsic charges and spin populations come from the DFT code's own form of intrinsic atomic orbitals, and bond orders are Wiberg–Mayer indices in similar orbitals.", "spin_orbit_coupling": "Its shift is that of self-consistent two-component PBE0, in a triple-zeta basis with spin–orbit core potentials on heavy atoms. A light degenerate radical has its first-order lowering instead, and a free F, Cl or Br atom has its hydride's shift plus that lowering (an atom's from the DFT code's built-in PBE atom)."}, "check_against_measurements": "On 30 measured transition metals' bond enthalpies (nearly all to F, Cl or methyl, and none of them to Zr or Hf), ωB97M-V is off by a mean of 18 kJ/mol (4.8%), and passes the marks that were set beforehand. Its changes between like molecules are 23% off, and 47 of the 49 clear ones have the right sign. The other methods' mean errors are PBE0-D3(BJ) 3.7%, r²SCAN-D4 6.2%, ωB97M(2) 5.3%, CCSD(T) 3.8% on 25. CCSD(T)'s leaves out 1 case with a free Cu atom or opposed spins, withheld by a rule made after this check showed that such values can be far off.", "check_of_the_search": "Of 139 random reactions that were searched again, with 2.5 times the effort and other random starts, 0 of 263 species and 2 of 32 saddles came out over 4 kJ/mol lower. The largest fall in a barrier was 41 kJ/mol (13%). The reaction enthalpies moved by a mean of 0.1 kJ/mol (0.04%). That leaves out 1 whose repeat hadn't ended.", "doubts": ["Some of these results are doubtful; see the notes after them."], "products_less_reactants": {"enthalpy_at_298_K_kJ_per_mol": {"ωB97M-V": 177.4, "PBE0-D3(BJ)": 206.7, "r²SCAN-D4": 217.1, "ωB97M(2)": 218.8, "CCSD(T)": 200.8}, "agreement": "The 5 values agree on its sign. They span 41 kJ/mol, or 23% of ωB97M-V's.", "its_parts_kJ_per_mol": {"ωB97M-V electronic energy": 206.4, "spin–orbit shift": -27.6, "PBE0-D3(BJ) zero-point energy": -1.9, "heating to 298 K": 0.4}, "PBE0-D3(BJ)_entropy_at_298_K_J_per_mol_K": 143, "ωB97M-V_Gibbs_energy_at_1_bar_kJ_per_mol": {"298 K": 135, "500 K": 104, "700 K": 73}, "D3(BJ)_dispersion's_part_of_PBE0's_value_kJ_per_mol": 15.8}, "the_broken_bond_in_PBE0-D3(BJ)": {"ligand": "I", "distances_Å": {"Re–I": 2.559}, "bond_order": 1.03, "relaxed_force_constant_N_per_m": 188, "ligand's_intrinsic_charge_e": -0.17, "ligand's_Bader_charge_e": -0.24, "electronic_energy_to_part_the_unrelaxed_fragments_kJ_per_mol": 270, "their_relaxation_afterwards_kJ_per_mol": {"the rest": -35, "the ligand": 0}}, "ceilings_on_the_rate": {"method": "A rough ceiling, as no path was searched: the equilibrium constant, times the rate at which the two products would rejoin if every collision of hard spheres 5 Å across did so, and at most kT/h. A barrier to rejoining, a change of spin or the need to line up makes the real rate lower, perhaps by powers of ten. It's the forward rate alone, in the high-pressure limit, so a small molecule at a reactor's pressure can be far slower, and a surface far faster. The rates aren't checked against measurements, and an error of 10 kJ/mol changes one 8-fold at 300 °C. The methods share their entropies, whose error can be tenfold too, and isn't in the spread.", "200 °C": {"log10_of_the_rate_per_s": {"ωB97M-V": -2.4, "PBE0-D3(BJ)": -5.6, "r²SCAN-D4": -6.8, "ωB97M(2)": -6.9, "CCSD(T)": -5.0}, "spread_across_methods_in_powers_of_ten": 4.6, "in_ωB97M-V": {"set_by": "the products' parting", "ΔH_kJ_per_mol": 177, "log10_of_the_prefactor_of_exp(−ΔH/RT)_per_s": 17.1}}, "300 °C": {"log10_of_the_rate_per_s": {"ωB97M-V": 1.1, "PBE0-D3(BJ)": -1.6, "r²SCAN-D4": -2.6, "ωB97M(2)": -2.7, "CCSD(T)": -1.1}, "spread_across_methods_in_powers_of_ten": 3.8, "in_ωB97M-V": {"set_by": "the products' parting", "ΔH_kJ_per_mol": 176, "log10_of_the_prefactor_of_exp(−ΔH/RT)_per_s": 17.1}}, "400 °C": {"log10_of_the_rate_per_s": {"ωB97M-V": 3.5, "PBE0-D3(BJ)": 1.2, "r²SCAN-D4": 0.4, "ωB97M(2)": 0.3, "CCSD(T)": 1.7}, "spread_across_methods_in_powers_of_ten": 3.2, "in_ωB97M-V": {"set_by": "the products' parting", "ΔH_kJ_per_mol": 176, "log10_of_the_prefactor_of_exp(−ΔH/RT)_per_s": 17.1}}}, "species": [{"species": "ReI4", "name": "rhenium tetraiodide", "formula": "I4Re", "spin": "quartet", "⟨S²⟩_in_ωB97M-V": 3.787, "spins_tried": ["doublet", "quartet"], "electronic_energies_of_other_low_spins_over_this_one_kJ_per_mol": {"doublet": {"ωB97M-V": 17.9, "PBE0-D3(BJ)": 18.5, "r²SCAN-D4": 16.0, "ωB97M(2)": 2.8}}, "starts_relaxed": {"by the learned potential": 34, "by DFT, until clearly higher": 10}, "in_PBE0-D3(BJ)": {"bonds_to_the_centre": [{"ligand": "I", "count": 4, "distances_Å": {"Re–I": 2.559}, "bond_order": 1.03, "relaxed_force_constant_N_per_m": 188, "ligand's_intrinsic_charge_e": -0.17}], "angles_degrees": {"I–Re–I": [96, 117]}, "centre's_charge_e": {"intrinsic": 0.67, "Bader": 0.96}, "centre's_intrinsic_spin_population": 2.46, "dipole_moment_D": 0.0, "highest_filled_level_eV": -6.32, "orbital_gap_eV": 2.45, "zero_point_energy_kJ_per_mol": 6.3, "entropy_at_298_K_J_per_mol_K": 449, "strongest_harmonic_infrared_bands_[cm⁻¹,km/mol]": [[211, 37], [237, 28]], "atoms_Å": "Re 0.000 0.000 0.000; I -2.533 -0.363 -0.043; I 1.024 0.683 2.244; I 0.048 1.756 -1.862; I 1.461 -2.073 -0.340"}}, {"species": "ReI3", "name": "rhenium triiodide", "formula": "I3Re", "spin": "quintet", "⟨S²⟩_in_ωB97M-V": 6.04, "spins_tried": ["singlet", "triplet", "quintet"], "electronic_energies_of_other_low_spins_over_this_one_kJ_per_mol": {"broken-symmetry triplet (a mixture of spins, with ⟨S²⟩ = 2.41 in ωB97M-V)": {"ωB97M-V": 53.0, "PBE0-D3(BJ)": 56.8, "r²SCAN-D4": 48.1, "ωB97M(2)": 43.6}, "broken-symmetry singlet (a mixture of spins, with ⟨S²⟩ = 1.37 in ωB97M-V)": {"ωB97M-V": 83.6, "PBE0-D3(BJ)": 83.9, "r²SCAN-D4": 60.2, "ωB97M(2)": 68.9}}, "starts_relaxed": {"by the learned potential": 42, "by DFT, until clearly higher": 15}, "in_PBE0-D3(BJ)": {"bonds_to_the_centre": [{"ligand": "I", "count": 3, "distances_Å": {"Re–I": 2.571}, "bond_order": 1.01, "relaxed_force_constant_N_per_m": 164, "ligand's_intrinsic_charge_e": -0.22}], "angles_degrees": {"I–Re–I": [98, 131]}, "centre's_charge_e": {"intrinsic": 0.75, "Bader": 0.92}, "centre's_intrinsic_spin_population": 3.61, "dipole_moment_D": 0.52, "highest_filled_level_eV": -6.48, "orbital_gap_eV": 2.55, "zero_point_energy_kJ_per_mol": 4.4, "entropy_at_298_K_J_per_mol_K": 412, "strongest_harmonic_infrared_bands_[cm⁻¹,km/mol]": [[218, 11], [234, 42]], "atoms_Å": "Re 0.000 0.000 0.000; I -1.369 1.638 -1.432; I -1.744 -0.429 1.840; I 2.380 -0.924 -0.308"}}, {"species": "I", "name": "iodine atom", "formula": "I", "smiles": "[I]", "spin": "doublet", "⟨S²⟩_in_ωB97M-V": 0.753}], "notes_on_the_results": {"doubts": ["In ωB97M-V the doublet of ReI4 is only 18 kJ/mol higher, which is too little to be sure of its spin."]}, "run_times": ["search over shapes, conformers and spins, with the learned potential OrbMol-v2, 2 runs (4 to 5 atoms): 37 to 45 s each on 4 vCPUs (AMD EPYC, Intel Xeon).", "PBE0-D3(BJ) relaxations and vibrations, in the DFT code, 2 runs (4 to 5 atoms): 11,911 to 12,449 s each on 8 vCPUs (AMD EPYC).", "single points in four functionals, with PBE0's charges and bond orders, in the DFT code, 5 runs (4 to 5 atoms): 274 to 728 s each on 8 vCPUs (AMD EPYC, Intel Xeon).", "PBE0-D3(BJ) relaxations and vibrations, in the DFT code (1 atoms): 6 s on 4 vCPUs (AMD EPYC).", "single points in four functionals, with PBE0's charges and bond orders, in the DFT code (1 atoms): 7 s on 4 vCPUs (AMD EPYC).", "PBE0 single points without and with spin–orbit coupling, in the DFT code (5 atoms): 185 s on 8 vCPUs (Intel Xeon).", "CCSD(T) in a triple-zeta basis, and MP2 in a quadruple-zeta one, in the DFT code (5 atoms): 91 s on one H200.", "PBE0 single points without and with spin–orbit coupling, in the DFT code, 2 runs (1 to 4 atoms): 4 to 120 s each on 4 vCPUs (AMD EPYC).", "CCSD(T) in a triple-zeta basis, and MP2 in a quadruple-zeta one, in the DFT code (4 atoms): 636 s on 16 vCPUs (AMD EPYC).", "CCSD(T) in a triple-zeta basis, and MP2 in a quadruple-zeta one, in the DFT code (1 atoms): 5 s on 4 vCPUs (AMD EPYC).", "PBE0-D3(BJ) single points of the two unrelaxed fragments, in the DFT code (4 atoms): 90 s on 4 vCPUs (AMD EPYC)."]}